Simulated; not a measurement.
{"formula": "Zn2Te3O8", "space_group": "C2/c", "property": "the electronic and static permittivities, Born charges and optical vibrations at Γ", "method": {"name": "the dielectric response, starting from the crystal as relaxed in r²SCAN0", "program": "our DFT code", "run_in": "r²SCAN0", "by_quantity": ["birefringence: r²SCAN0, of the electrons alone, at long wavelengths; in size", "refractive index: r²SCAN0, of the electrons alone, at long wavelengths"], "in_general": "Perturbation theory gives the electronic permittivity and, except in most magnets, the Born charges. Where it can't take the ground state's functional, another stands in. Harmonic vibrations give the ions' part. Against measurements, r²SCAN's electronic permittivity was typically 5% off (HSE06's 2%), at worst 31% high or 66% low, and the top frequency 3%. Across 120 crystals, r²SCAN's static permittivity was typically 4% off below 20, and 21% above. Our DFT code gives the electrons' response and force constants. A repeat uses VASP. Our own scripts take slopes where runs give only forces or Berry phases, impose symmetry and sum rules, find the modes, and apply Gonze and Lee's formulas.", "caveats": ["Our DFT code calculated the response to a field and the vibrations at Γ by perturbation theory in r²SCAN0, for the relaxed crystal. The force constants come from a coarser k-mesh than usual, and are corrected by the change that r²SCAN shows between the two. The field's k-mesh was a little too coarse. So the response is corrected by two thirds of the change that r²SCAN shows from that mesh to a converged one, since HSE06's electronic permittivity changed by about that share in our tests.", "Those differ slightly, which adds to the error of any difference between the runs, and can by itself fail a check."]}, "values": {"electronic_permittivity": 3.63, "static_permittivity": 15.3, "refractive_index": 1.906, "birefringence": 0.213, "lowest_optical_vibration_at_Γ_in_cm⁻¹": 46, "highest_vibration_at_Γ_without_the_longitudinal_shift_in_cm⁻¹": 802, "highest_vibration_at_Γ_with_the_longitudinal_shift_in_cm⁻¹": 816}, "structure": {"cell": {"a": 12.645, "b": 5.161, "c": 11.793, "beta": 99.61}, "sites": [["Zn", "8f", 0.2264, 0.2235, 0.3419], ["Te", "4e", 0, 0.8716, 0.25], ["Te", "8f", 0.1375, 0.205, 0.0541], ["O", "8f", 0.0809, 0.0942, 0.3534], ["O", "8f", 0.1132, 0.0955, 0.6429], ["O", "8f", 0.1975, 0.3908, 0.1849], ["O", "8f", 0.2366, 0.5199, 0.4623]], "relaxed_in": "r²SCAN0", "starting_structure": "a measured one from the Crystallography Open Database"}, "notes_on_the_results": {"notes": ["Our DFT code calculated the response to a field and the vibrations at Γ by perturbation theory in r²SCAN0, for the relaxed crystal. The force constants come from a coarser k-mesh than usual, and are corrected by the change that r²SCAN shows between the two. The field's k-mesh was a little too coarse. So the response is corrected by two thirds of the change that r²SCAN shows from that mesh to a converged one, since HSE06's electronic permittivity changed by about that share in our tests. Uncorrected, its mean is 3.60.", "Electronic permittivity ε∞, with the ions held: 3.32 along b, and from 3.44 to 4.14 in the plane of a and c, with a mean of 3.63. Well below the gap and above the vibrations, the mean gives a refractive index of 1.906, and the birefringence is 0.213.", "Born charges in e, as means over directions, with their range over an element's sites: Zn +2.43, Te +3.83 to +3.87, O −2.33 to −1.87.", "Static permittivity, with the ions free and the cell held: 8.74 along b, and from 10.9 to 26.4 in the plane of a and c, with a mean of 15.3. Of the 11.7 that the ions add to the mean, 2.55 comes from the vibration at 216 cm⁻¹ (kinetic energy 48% O, 27% Zn and 26% Te), 1.29 from that at 166 cm⁻¹ (57% O, 31% Te and 12% Zn) and 1.26 from that at 124 cm⁻¹ (59% O and 34% Te). The lowest vibration that adds 0.1 or more is at 60 cm⁻¹ (59% Te, 30% O and 11% Zn), and adds 0.12. The polar vibrations' mean frequency, weighted by what each adds and taken over inverse squares, is 166 cm⁻¹.", "Optical vibrations at Γ, without the longitudinal shift, run from 46 to 802 cm⁻¹, and number 75. The lowest one's kinetic energy is 54% Te, 25% Zn and 20% O, and the highest one's 90% O. With the field that a long polar wave brings, the highest frequency in any direction is 816 cm⁻¹."]}, "run_times": {"this_calculation": ["Our DFT code, r²SCAN0 DFPT Γ-point phonons with their ground state (26 atoms, 15 k-points): 35 min on 32 vCPUs (AMD EPYC).", "Our DFT code, r²SCAN DFPT Γ-point phonons with their ground state, 2 runs (26 atoms): 40 s (24 k-points) and 70 s (15 k-points) on 16 vCPUs.", "Our DFT code, r²SCAN0 single point (26 atoms, 9 k-points): 17 s on 16 vCPUs (AMD EPYC).", "Our DFT code, r²SCAN0 DFPT permittivity and Born charges with their ground state (26 atoms, 9 k-points): 5.0 min on 16 vCPUs (AMD EPYC).", "Our DFT code, r²SCAN DFPT permittivity and Born charges with their ground state (26 atoms, 9 k-points): 84 s on 16 vCPUs (AMD EPYC).", "Our DFT code, r²SCAN DFPT permittivity and Born charges with their ground state (26 atoms, 24 k-points, 24-point k-mesh for the density and further k-points of its own for the field's response): 36 s on 16 vCPUs (Intel Xeon).", "Together these used 21 vCPU-hours."]}}